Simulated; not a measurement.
{"formula": "Pb7Sb8S19", "space_group": "C2/c", "property": "relaxed structure and formation energy", "method": {"name": "r²SCAN+rVV10", "program": "dft"}, "notes": ["DFT took every step of the relaxation. No distortion of lower symmetry was looked for, except any that an order of spins or orbitals brings, so the crystal may be unstable against one.", "The values with spin–orbit coupling rest on a further run, with no atom moved. All the others leave it out. In our tests on four compounds of Pb, formation energies lay 0.12 eV per atom below measured enthalpies on average without the coupling, and 0.03 below with it.", "The hull is built from a list of measured and predicted phases of these elements, in the same method. Most of those were relaxed by a learned potential and then loosely by DFT, which in a few left the potential's cell as it was.", "Without spin–orbit coupling, which lowers free atoms of Tl, Pb, Bi and Po, the cohesive energy is too high.", "A label such as Pb1 counts that element's sites, in the structure's order.", "The formation energy is relative to fcc Pb, rhombohedral Sb and orthorhombic S₈.", "Our list of phases has no other structure of this formula, so none was compared."], "caution": "Some of these results are doubtful; see the notes after them.", "structure": {"cell": {"a": 13.588, "b": 11.926, "c": 21.462, "beta": 91.03}, "sites": [["Pb", "4e", 0, 0.0007, 0.25], ["Pb", "8f", 0.0831, 0.3274, 0.871], ["Pb", "8f", 0.1459, 0.272, 0.0732], ["Pb", "8f", 0.1948, 0.4328, 0.6889], ["Sb", "8f", 0.0906, 0.3147, 0.3231], ["Sb", "8f", 0.1177, 0.0164, 0.9482], ["Sb", "8f", 0.1241, 0.4013, 0.5005], ["Sb", "8f", 0.1473, 0.1158, 0.6044], ["S", "4e", 0, 0.4432, 0.25], ["S", "8f", -0.0003, 0.2281, 0.9746], ["S", "8f", 0.0431, 0.4939, 0.0825], ["S", "8f", 0.0388, 0.0504, 0.1185], ["S", "8f", 0.0834, 0.2254, 0.6904], ["S", "8f", 0.1465, 0.1813, 0.2467], ["S", "8f", 0.1799, 0.1133, 0.8577], ["S", "8f", 0.2182, 0.4611, 0.3202], ["S", "8f", 0.2282, 0.159, 0.4268], ["S", "8f", 0.2253, 0.397, 0.9776]], "relaxed_in": "r²SCAN+rVV10", "before_relaxation": {"source": "a measured one from the Crystallography Open Database", "space_group": "C2/c", "cell": {"a": 13.628, "b": 11.943, "c": 21.285, "beta": 90.92}, "sites": [["Pb", "4e", 0, 0.003, 0.25], ["Pb", "8f", 0.0808, 0.326, 0.8705], ["Pb", "8f", 0.1496, 0.2786, 0.0738], ["Pb", "8f", 0.1964, 0.4302, 0.6874], ["Sb", "8f", 0.0847, 0.3118, 0.3222], ["Sb", "8f", 0.1084, 0.0084, 0.9448], ["Sb", "8f", 0.1244, 0.3953, 0.4922], ["Sb", "8f", 0.1533, 0.1175, 0.6044], ["S", "4e", 0, 0.4512, 0.25], ["S", "8f", 0.0102, 0.2243, 0.974], ["S", "8f", 0.0422, 0.4992, 0.0844], ["S", "8f", 0.0468, 0.0437, 0.1217], ["S", "8f", 0.0814, 0.228, 0.6899], ["S", "8f", 0.149, 0.187, 0.2467], ["S", "8f", 0.1781, 0.111, 0.8592], ["S", "8f", 0.213, 0.456, 0.3223], ["S", "8f", 0.2176, 0.1664, 0.4184], ["S", "8f", 0.2277, 0.3929, 0.9751]]}}, "values": {"formation_energy_eV_per_atom": -0.468, "energy_above_hull_meV_per_atom": 9, "cohesive_energy_eV_per_atom": 3.48, "band_gap_eV": 1.3, "gap_is_direct": false, "least_direct_gap_eV": 1.4, "density_g_per_cm3": 5.79, "volume_Å3_per_atom": 25.57, "magnetic_order": "none", "formation_energy_with_spin_orbit_eV_per_atom": -0.413, "band_gap_with_spin_orbit_eV": 1.22, "least_direct_gap_with_spin_orbit_eV": 1.31, "dimensions_of_bonding": 3, "is_polar": false, "nearest_neighbours_Å": {"Sb–S": 2.42, "Pb–S": 2.77}, "neighbours": {"Pb1": "6 S (2 at 2.93, 2 at 2.94 and 2 at 3.20 Å) [2 more S at 3.60 Å]", "Pb2 and Pb3": "6 S at 2.77 to 3.32 Å [more S from 3.92 Å]", "Pb4": "7 S at 2.88 to 3.32 Å", "Sb1": "3 S (1 at 2.42, 1 at 2.46 and 1 at 2.50 Å) [SbS₃ trigonal pyramid]", "Sb2 and Sb3": "5 S at 2.42 to 3.07 Å [more S from 3.60 Å]", "Sb4": "5 S (3 at 2.43 to 2.59 and 2 at 2.92 to 3.25 Å) [1 more S at 3.61 Å]", "S1 and S8": "2 Sb at 2.46 to 2.59 Å (103 to 104° apart) and 2 Pb at 3.10 to 3.32 Å", "S2": "3 Sb (1 at 2.72, 1 at 2.92 and 1 at 3.05 Å) and 2 Pb at 2.78 and 2.92 Å", "S3": "2 Sb at 2.44 and 3.07 Å and 3 Pb (1 at 2.92, 1 at 3.00 and 1 at 3.17 Å)", "S4": "2 Sb at 2.49 and 2.66 Å (100° apart) and 2 Pb at 2.94 and 3.18 Å", "S5 and S7": "1 Sb at 2.42 to 2.43 Å and 3 Pb at 2.87 to 3.20 Å", "S6": "1 Sb at 2.42 Å and 2 Pb at 2.88 and 2.93 Å", "S9": "3 Sb (2 at 2.62 and 1 at 3.25 Å) and 1 Pb at 2.92 Å", "S10": "3 Pb (1 at 2.77, 1 at 2.89 and 1 at 3.08 Å) and 2 Sb at 2.82 and 2.83 Å"}, "shortest_distances_of_other_pairs_Å": {"Sb–Sb": 3.72, "Pb–Sb": 3.98}, "lowest_mixture_of_other_formulas": [{"formula": "Pb5Sb8S17", "space_group": "C2/c", "share_of_atoms": 0.529, "formation_energy_eV_per_atom": -0.448, "structure_is_from": "the Materials Project"}, {"formula": "Pb5Sb4S11", "space_group": "P2_1/c", "share_of_atoms": 0.471, "formation_energy_eV_per_atom": -0.51, "structure_is_from": "the Materials Project"}], "energy_above_that_mixture_meV_per_atom": 9}, "measured": ["Measured at an unlisted temperature: a = 13.628 Å, b = 11.943 Å, c = 21.285 Å and β = 90.92° (Zeitschrift für Kristallographie, 1980; COD 9011431). The relaxed volume is 0.4% larger. In the measured cell, the relaxed fractional coordinates put every atom within 0.25 Å of its measured place. One Sb atom's 5 nearest S in the measured crystal lie at a mean of 2.87 Å, and in the relaxed one the same atoms lie at a mean of 2.73 Å. Either the calculation or the measurement may be at fault, since published coordinates are often much less sure than the cell.", "Measured: band gap 1.4 eV (heteromorphite).", "Measured: density 5.73 g/cm³ (heteromorphite, monoclinic, specific gravity of mineral).", "Measured: density 5.73 g/cm³ (heteromorphite, monoclinic, directly measured).", "Measured: volume 25.47 Å³/atom (diffraction)."], "notes_on_the_results": {"notes": ["Through its 6 to 7 S, each Pb shares edges with 0 to 4 Pb and 2 to 4 Sb, and corners with 2 to 8 Pb and 3 to 4 Sb. Through its 3 to 5 S, each Sb shares edges with 1 to 5 Pb and 0 to 3 Sb, and corners with 2 to 4 Pb and 1 to 2 Sb (Sb–S–Sb 103 to 176°).", "Started from a learned potential's guess instead, DFT ends with 20 of the 68 atoms over 0.15 Å from the places that are given, by up to 0.34 Å for Sb, in a cell that is strained by up to 2%. That is 195 meV lower for all 68 atoms together.", "The relaxed crystal is itself among the listed phases, one from the Materials Project, and the Materials Project or the COD lists a sample in its space group.", "No moments survive from a start with parallel spins.", "The band gap is indirect, from a point near k = (0.78, 0, −0.17) to the zone-boundary point k = (0.5, 0.5, 0). At their nearest, the two edges' k-points lie 0.30 Å⁻¹ apart. The least direct gap lies at a point near k = (0.81, 0.22, −0.18). Here k is in the reciprocal axes of the conventional cell.", "Spin–orbit coupling narrows the gap in r²SCAN+rVV10 little, if at all. In our tests on such compounds of Pb, Bi or Po, that gap was typically 20 to 30% narrower than HSE06's, which may itself be too wide."], "on_the_method": {"known_error": "On compounds with a large volume per atom in our tests, it missed measured formation enthalpies by 0.06 eV per atom and volumes by 1.7% on average. Its competing phases and elements may have used any of our builds. Put on one zero, their energies agreed within 0.13 meV per atom in nine of ten, but about one magnetic run in fifty ended in another state."}}, "run_times": {"relaxation_and_ground_state": ["The learned potential PET-MAD, first guess at the structure, which DFT may not use (68 atoms): 15 s on 4 vCPUs (Intel Xeon).", "r²SCAN+rVV10 single point, 5 runs (68 atoms): from 22 s (9 k-points) to 38 s (30 k-points) on 16 vCPUs (Intel Xeon), summing to 2.8 min.", "r²SCAN+rVV10 relaxation, 3 runs (68 atoms, 9 k-points): from 46 s (7 steps) to 64 s (9 steps) on 16 vCPUs (Intel Xeon), summing to 2.7 min.", "r²SCAN+rVV10 single point with band energies, 5 runs (68 atoms, 9 k-points): from 58 s (bands at 30 k-points) to 2.5 min (bands at 54 k-points) on 16 vCPUs (Intel Xeon), summing to 7.9 min.", "r²SCAN+rVV10+SOC single point with band energies (68 atoms, 9 k-points, bands at 14 k-points): 3.2 min on 16 vCPUs (Intel Xeon).", "Together these used 4.4 vCPU-hours."]}}